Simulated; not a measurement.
{"formula": "RbBrO4", "space_group": "Pnma", "property": "phonon spectrum", "method": {"name": "harmonic phonons by finite displacements in r²SCAN", "program": "The DFT code for the forces and phonopy 4.13 for the interpolation, with our own scripts for the force constants and sums", "known_error": "In our tests of r²SCAN on insulators without moments, the highest optical frequency at Γ, without any longitudinal shift, was typically 1.3% from the measured one (91 crystals) and the entropy at 298 K 1.2% (62), with nine in ten within about 6 and 4%, but one soft polar mode was 30% too low."}, "notes": ["The force constants are from frozen waves at 8 distinct wavevectors, on a superlattice that is at least 12 Å across.", "The LO–TO splitting is from Born charges and ε∞ found by perturbation theory with r²SCAN.", "The optical frequencies at Γ are without the shift of the longitudinal modes.", "The sums over the modes are given whether or not the crystal survives to each temperature, and leave out anharmonicity and thermal expansion.", "An instability between the calculated wavevectors could be missed, as could a weak one to a uniform strain.", "The Debye temperature is that of a Debye spectrum with the same mean frequency, and can lie far from the usual one, which rests on the sound waves.", "The dispersion's lines are in the reciprocal axes of the conventional cell, and run from Γ up to the wave that doubles the primitive cell. A point with * is interpolated, which is least sure for the lowest branches, and can make a real mode imaginary. At ζ = 0 the longitudinal modes have their shift for that direction.", "Wavevectors q are in the reciprocal axes of the conventional cell.", "The remaining notes are on the crystal's structure and ground state.", "The gap in r²SCAN is typically 20 to 30% too narrow, by our tests."], "values": {"has_imaginary_modes": false, "highest_frequency_cm-1": 932, "optical_frequencies_at_gamma_cm-1": [37, 37, 42, 42, 43, 49, 51, 51, 52, 56, 57, 67, 68, 69, 70, 82, 85, 87, 87, 91, 92, 94, 94, 100, 101, 103, 104, 106, 108, 111, 113, 114, 117, 323, 326, 328, 328, 329, 329, 331, 338, 393, 395, 404, 404, 405, 406, 407, 412, 416, 418, 428, 431, 824, 824, 825, 825, 872, 872, 880, 881, 882, 883, 889, 896, 898, 899, 909, 926], "highest_longitudinal_frequency_at_gamma_cm-1": 932, "frequencies_at_zone_boundary_cm-1": {"q = (0, 0, 1/2)": [23, 23, 30, 30, 41, 41, 48, 48, 53, 53, 56, 56, 64, 64, 69, 69, 71, 71, 79, 79, 88, 88, 92, 92, 93, 93, 96, 96, 106, 106, 109, 109, 110, 110, 115, 115, 323, 323, 328, 328, 330, 330, 333, 333, 395, 395, 405, 405, 406, 406, 414, 414, 420, 420, 430, 430, 825, 825, 825, 825, 873, 873, 879, 879, 884, 884, 895, 895, 910, 910, 919, 919], "q = (1/2, 0, 0)": [26, 26, 28, 28, 41, 41, 42, 42, 53, 53, 55, 55, 57, 57, 62, 62, 66, 66, 79, 79, 89, 89, 90, 90, 96, 96, 100, 100, 103, 103, 109, 109, 111, 111, 125, 125, 325, 325, 328, 328, 330, 330, 333, 333, 394, 394, 404, 404, 406, 406, 411, 411, 423, 423, 432, 432, 824, 824, 825, 825, 872, 872, 880, 880, 883, 883, 892, 892, 902, 902, 929, 929], "q = (0, 1/2, 1/2)": [28, 28, 37, 37, 46, 46, 52, 52, 52, 52, 61, 61, 63, 63, 67, 67, 74, 74, 75, 75, 81, 81, 88, 88, 93, 93, 102, 102, 103, 103, 112, 112, 115, 115, 118, 118, 323, 323, 328, 328, 329, 329, 335, 335, 398, 398, 399, 399, 407, 407, 416, 416, 418, 418, 427, 427, 825, 825, 825, 825, 877, 877, 878, 878, 886, 886, 900, 900, 905, 905, 916, 916], "q = (0, 1/2, 0)": [29, 29, 38, 38, 38, 38, 49, 49, 51, 51, 52, 52, 55, 55, 61, 61, 77, 77, 79, 79, 83, 83, 86, 86, 100, 100, 103, 103, 106, 106, 111, 111, 113, 113, 117, 117, 323, 323, 326, 326, 331, 331, 338, 338, 399, 399, 404, 404, 410, 410, 411, 411, 416, 416, 426, 426, 825, 825, 825, 825, 879, 879, 882, 882, 892, 892, 894, 894, 904, 904, 912, 912], "q = (1/2, 0, 1/2)": [31, 31, 37, 37, 37, 37, 46, 46, 51, 51, 60, 60, 62, 62, 65, 65, 72, 72, 80, 80, 89, 89, 92, 92, 93, 93, 95, 95, 104, 104, 110, 110, 111, 111, 115, 115, 325, 325, 328, 328, 330, 330, 331, 331, 395, 395, 405, 405, 407, 407, 411, 411, 426, 426, 428, 428, 825, 825, 825, 825, 873, 873, 879, 879, 887, 887, 893, 893, 903, 903, 925, 925], "q = (1/2, 1/2, 0)": [35, 35, 35, 35, 40, 40, 40, 40, 48, 48, 48, 48, 66, 66, 66, 66, 74, 74, 74, 74, 86, 86, 86, 86, 104, 104, 104, 104, 109, 109, 109, 109, 113, 113, 113, 113, 325, 325, 325, 325, 333, 333, 333, 333, 401, 401, 401, 401, 410, 410, 410, 410, 422, 422, 422, 422, 825, 825, 825, 825, 882, 882, 882, 882, 890, 890, 890, 890, 909, 909, 909, 909], "q = (1/2, 1/2, 1/2)": [39, 39, 39, 39, 46, 46, 46, 46, 57, 57, 57, 57, 64, 64, 64, 64, 75, 75, 75, 75, 80, 80, 80, 80, 102, 102, 102, 102, 107, 107, 107, 107, 116, 116, 116, 116, 325, 325, 325, 325, 332, 332, 332, 332, 398, 398, 398, 398, 413, 413, 413, 413, 422, 422, 422, 422, 825, 825, 825, 825, 877, 877, 877, 877, 895, 895, 895, 895, 910, 910, 910, 910]}, "dispersion_cm-1": {"(ζ, 0, 0)": {"ζ = 0": [0, 0, 0, 37, 37, 42, 42, 49, 49, 51, 51, 52, 56, 59, 67, 68, 69, 70, 82, 85, 87, 89, 91, 91, 93, 94, 100, 101, 103, 104, 106, 108, 111, 113, 117, 130, 323, 326, 328, 328, 329, 329, 331, 338, 393, 395, 404, 405, 405, 405, 407, 416, 418, 428, 431, 432, 824, 824, 825, 825, 872, 872, 880, 881, 882, 883, 889, 896, 899, 909, 926, 932], "ζ = 1/4*": [14, 15, 23, 34, 38, 39, 43, 47, 49, 51, 52, 54, 57, 58, 64, 66, 69, 73, 75, 84, 87, 90, 90, 91, 93, 96, 100, 101, 103, 105, 106, 109, 111, 112, 120, 129, 324, 326, 328, 329, 329, 330, 331, 336, 393, 394, 404, 404, 406, 407, 407, 415, 419, 427, 431, 432, 824, 824, 825, 825, 872, 872, 880, 881, 882, 883, 889, 897, 898, 907, 927, 931], "ζ = 1/2": [26, 26, 28, 28, 41, 41, 42, 42, 53, 53, 55, 55, 57, 57, 62, 62, 66, 66, 79, 79, 89, 89, 90, 90, 96, 96, 100, 100, 103, 103, 109, 109, 111, 111, 125, 125, 325, 325, 328, 328, 330, 330, 333, 333, 394, 394, 404, 404, 406, 406, 411, 411, 423, 423, 432, 432, 824, 824, 825, 825, 872, 872, 880, 880, 883, 883, 892, 892, 902, 902, 929, 929]}, "(0, ζ, 0)": {"ζ = 0": [0, 0, 0, 37, 37, 42, 42, 43, 49, 51, 52, 56, 57, 67, 68, 69, 69, 70, 82, 85, 87, 87, 91, 91, 93, 94, 100, 101, 104, 106, 106, 108, 113, 114, 117, 122, 323, 326, 328, 328, 329, 329, 331, 338, 393, 404, 405, 405, 405, 407, 412, 414, 416, 418, 428, 431, 824, 824, 825, 825, 872, 880, 881, 882, 883, 889, 896, 898, 899, 909, 910, 926], "ζ = 1/4*": [17, 24, 34, 35, 39, 39, 41, 43, 50, 50, 51, 54, 61, 63, 65, 65, 72, 75, 77, 83, 84, 84, 85, 92, 97, 99, 101, 102, 106, 107, 108, 113, 113, 114, 117, 117, 322, 326, 326, 327, 329, 334, 335, 335, 395, 402, 404, 405, 407, 409, 411, 413, 415, 419, 427, 429, 824, 825, 825, 825, 875, 880, 881, 882, 885, 894, 894, 897, 900, 906, 909, 921], "ζ = 1/2": [29, 29, 38, 38, 38, 38, 49, 49, 51, 51, 52, 52, 55, 55, 61, 61, 77, 77, 79, 79, 83, 83, 86, 86, 100, 100, 103, 103, 106, 106, 111, 111, 113, 113, 117, 117, 323, 323, 326, 326, 331, 331, 338, 338, 399, 399, 404, 404, 410, 410, 411, 411, 416, 416, 426, 426, 825, 825, 825, 825, 879, 879, 882, 882, 892, 892, 894, 894, 904, 904, 912, 912]}, "(0, 0, ζ)": {"ζ = 0": [0, 0, 0, 37, 37, 42, 42, 43, 49, 51, 52, 56, 56, 57, 67, 68, 69, 70, 85, 86, 87, 91, 91, 93, 94, 97, 100, 101, 103, 104, 106, 108, 111, 113, 114, 126, 323, 326, 328, 328, 329, 329, 331, 338, 393, 395, 405, 405, 405, 407, 412, 416, 418, 422, 428, 431, 824, 825, 825, 825, 872, 872, 880, 881, 882, 889, 896, 898, 899, 909, 915, 929], "ζ = 1/4*": [12, 17, 32, 32, 38, 39, 40, 43, 52, 54, 57, 57, 60, 62, 64, 68, 71, 72, 80, 80, 90, 90, 90, 92, 94, 97, 97, 99, 104, 105, 106, 109, 111, 112, 113, 122, 323, 325, 328, 328, 330, 330, 331, 336, 394, 395, 405, 405, 406, 406, 412, 416, 417, 421, 429, 431, 825, 825, 825, 825, 872, 873, 880, 880, 882, 887, 896, 896, 904, 912, 914, 926], "ζ = 1/2": [23, 23, 30, 30, 41, 41, 48, 48, 53, 53, 56, 56, 64, 64, 69, 69, 71, 71, 79, 79, 88, 88, 92, 92, 93, 93, 96, 96, 106, 106, 109, 109, 110, 110, 115, 115, 323, 323, 328, 328, 330, 330, 333, 333, 395, 395, 405, 405, 406, 406, 414, 414, 420, 420, 430, 430, 825, 825, 825, 825, 873, 873, 879, 879, 884, 884, 895, 895, 910, 910, 919, 919]}}, "density_of_states": {"bin_width_cm-1": 50, "percent_of_modes": [12, 24, 14, 0, 0, 0, 11, 3, 14, 0, 0, 0, 0, 0, 0, 0, 6, 11, 5]}, "mean_frequency_cm-1": 337, "mean_frequency_by_element_cm-1": {"Rb": 72, "Br": 326, "O": 406}, "debye_temperature_of_the_mean_frequency_K": 647, "widest_gap_cm-1": 392, "branch_groups": [{"branches": 36, "range_cm-1": [0, 130], "kinetic_energy_percent": {"O": 48, "Rb": 33, "Br": 19}}, {"branches": 8, "range_cm-1": [322, 338], "kinetic_energy_percent": {"O": 100}}, {"branches": 12, "range_cm-1": [393, 432], "kinetic_energy_percent": {"O": 80, "Br": 20}}, {"branches": 4, "range_cm-1": [824, 825], "kinetic_energy_percent": {"O": 100}}, {"branches": 12, "range_cm-1": [872, 932], "kinetic_energy_percent": {"O": 77, "Br": 23}}], "zero_point_energy_meV_per_atom": 62.7, "vibrational_free_energy_meV_per_atom": {"50 K": 62, "100 K": 56, "200 K": 37, "298 K": 9, "600 K": -111, "1000 K": -325}, "vibrational_entropy_J_per_K_mol_atoms": {"50 K": 6.3, "100 K": 13.5, "200 K": 23.4, "298 K": 30.4, "600 K": 45.2, "1000 K": 57.2}, "isochoric_heat_capacity_J_per_K_mol_atoms": {"50 K": 8.5, "100 K": 12.2, "200 K": 16.4, "298 K": 19.1, "600 K": 22.8, "1000 K": 24.1}, "isochoric_specific_heat_at_298_K_J_per_g_K": 0.499, "mean_on_site_force_constant_N_per_m": {"Rb": 31, "Br": 1042, "O": 249}, "rms_displacement_along_one_axis_at_298_K_Å": {"Rb": 0.178, "Br": 0.159, "O": 0.22}, "rms_displacement_along_one_axis_at_0_K_Å": {"Rb": 0.058, "Br": 0.05, "O": 0.083}, "rms_displacement_by_axis_at_298_K_Å": {"Rb": {"a": 0.161, "b": 0.2, "c": 0.17}, "Br": {"a": 0.159, "b": 0.171, "c": 0.147}, "O": {"a": 0.22, "b": 0.227, "c": 0.212}}}, "structure": {"cell": {"a": 9.371, "b": 6.01, "c": 7.705}, "sites": [["Rb", "4c", 0.1782, 0.25, 0.1606], ["Br", "4c", 0.0725, 0.25, 0.6853], ["O", "4c", 0.2061, 0.25, 0.5515], ["O", "4c", 0.4225, 0.25, 0.9187], ["O", "8d", 0.0824, 0.0308, 0.8085]], "relaxed_in": "r²SCAN", "starting_structure": "a calculated one from the Materials Cloud three-dimensional crystals database, as copied in the data set Massive Atomic Diversity"}, "ground_state": {"method": "r²SCAN", "program": "dft", "energy_above_hull_meV_per_atom": 253, "magnetic_order": "none"}, "notes_on_the_results": {"notes": ["The zone's boundary is listed only where a wave doubles the cell. The softest mode there has 39% of its kinetic energy on Rb, 32% on O and 30% on Br, and moves the atoms mostly along b. O moves furthest."]}, "run_times": {"this_property": ["r²SCAN single point (24 atoms, 32 k-points): 17 s on 4 vCPUs (Intel Xeon).", "r²SCAN single point, 93 runs: from 5 s (24 atoms, 32 k-points) to 37 s (48 atoms, 16 k-points) on 16 vCPUs, summing to 20 min.", "r²SCAN DFPT permittivity and Born charges with their ground state (24 atoms, 24 k-points, further k-points of its own for the field's response): 8 s on 16 vCPUs (AMD EPYC).", "phonopy, phonon spectrum and thermal properties from given force constants (24 atoms): 3 s on 4 vCPUs (AMD EPYC).", "phonopy, phonon density of states from given force constants (24 atoms): 2 s on 4 vCPUs (AMD EPYC).", "phonopy, phonon dispersion from given force constants (24 atoms): 1 s on 4 vCPUs (AMD EPYC).", "Together these used 5.5 vCPU-hours."]}}